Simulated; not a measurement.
{"formula": "Ba3CaLa2Te6", "space_group": "C2/m", "property": "orbital make-up of the electronic states", "method": {"name": "r²SCAN+rVV10, with Löwdin's projections of the states", "program": "our DFT code", "known_error": "In our tests on 61 crystals, our DFT code and VASP agreed within 0.05 eV on a centre and 1 point on a share nine times in ten, but another choice of orbitals often changes a share by 10 to 60% of itself, and typically moves a centre by 0.1 eV, or by 0.3 for an early metal's d and 0.7 for a metal's p."}, "notes": ["Our DFT code projects the states on free atoms' orbitals, made orthogonal by Löwdin's method, and our own script averages over energy, so counts and shares are approximate.", "A shell's centre is the mean energy of the middle 80% of its filled states, over all its element's atoms, and its marks are the means around their 10% and 90% points. Its count includes its share of the bonds, so a formally empty shell has one too.", "Energies are from the Fermi level, and states are counted down to −12 eV, or −17 for Ba 5p, La 5d, Te 5s and Te 5p. A shell may have gaps between its marks, so its centre is a mean and needn't be a level. Weight in a distant band can pull a mark far out, and the centre too.", "Densities of states are of both spins, and are converged to about 5%, except beside narrow peaks and in dips. Those at the Fermi level are averaged over about 0.1 eV, so beside a steep edge they take in its tail.", "The rest of the states lies in shells that aren't named, such as most elements' outer s, or in no orbital, as between the atoms. Most metals' empty p shells aren't projected on, so their neighbours' counts and shares take in part of that weight.", "The empty d shells of Ba and Ca are projected on for the shares, and not for the counts.", "The d shells of Ba, Ca and La are wide enough to take in part of the neighbours' states, so their weight in the filled states and at the Fermi level can be too high.", "The f shell of La is empty in the free atom, so its count is mixed in from other states, and its weight in the filled states and at the Fermi level depends much on the projection.", "These states are calculated without spin–orbit coupling, which would split Ba 5p and Te 5p."], "values": {"filled_shells": {"Ba 5p": {"electrons_per_atom": 6.0, "centre_eV": -14.66, "lower_mark_eV": -14.9, "upper_mark_eV": -14.0}, "La 5d": {"electrons_per_atom": 2.1, "centre_eV": null, "lower_mark_eV": null, "upper_mark_eV": -0.2}, "La 4f": {"electrons_per_atom": 0.2, "centre_eV": -2.7, "lower_mark_eV": -4.6, "upper_mark_eV": -0.2}, "Te 5s": {"electrons_per_atom": 1.8, "centre_eV": -11.89, "lower_mark_eV": -12.6, "upper_mark_eV": -11.7}, "Te 5p": {"electrons_per_atom": 5.0, "centre_eV": -3.59, "lower_mark_eV": -4.5, "upper_mark_eV": -2.9}}, "states_at_the_fermi_level_per_eV_per_atom": 0.4, "mean_states_per_eV_per_atom_in_ranges_from_the_fermi_level": {"−1.5 to 0 eV": 0.11, "−0.3 to 0 eV": 0.32, "0 to 0.3 eV": 0.53, "0 to 1.5 eV": 1.93}, "shares_at_the_fermi_level_percent": {"La 5d": 43, "Ba 5d": 34, "La 4f": 6, "Te 5p": 6, "Ca 3d": 5, "the rest": 6}, "states_at_the_fermi_level_per_eV_per_atom_of_its_element": {"Ba 5d": 0.54, "Ca 3d": 0.23, "La 5d": 1.02, "La 4f": 0.15, "Te 5s": 0.002, "Te 5p": 0.047}}, "structure": {"cell": {"a": 8.144, "b": 14.101, "c": 8.289, "beta": 109.11}, "sites": [["Ba", "2a", 0, 0, 0], ["Ba", "4g", 0, 0.3321, 0], ["Ca", "2d", 0, 0.5, 0.5], ["La", "4h", 0, 0.1663, 0.5], ["Te", "4i", 0.2469, 0, 0.7278], ["Te", "8j", 0.2401, 0.3354, 0.7269]], "relaxed_in": "r²SCAN+rVV10", "starting_structure": "a calculated one from the Alexandria database"}, "ground_state": {"method": "r²SCAN+rVV10", "program": "our DFT code", "energy_above_hull_meV_per_atom": 33, "magnetic_order": "none"}, "notes_on_the_results": {"notes": ["Part of La 5d lies far down, among the s bands, which pull its lower mark down to −9.1 eV, and can pull its centre too, which comes out at −3.37 eV, so neither is given as a value.", "Within 1.5 eV of the Fermi level the density of states, per eV and atom and averaged over about 0.1 eV, is highest (7.07) at +1.10 eV. It stays above half of that from +0.98 to +1.23 eV. Unaveraged, it is under 0.002, as in a gap or a very light band, from about −2.39 to −0.79 eV."]}, "run_times": {"this_property": ["Our DFT code, r²SCAN+rVV10 single point with density of states, 2 runs (12 atoms, 180 k-points, 900-point k-mesh for the density of states): 97 s to 1.8 min each on 16 vCPUs (AMD EPYC).", "Of these, the runs added for the analysis of the shells (methods run: r²SCAN+rVV10) used 26 vCPU-minutes.", "Of these, the runs added for the analysis of the Fermi level (methods run: r²SCAN+rVV10) used 28 vCPU-minutes.", "A calculation may also rest on runs that weren't added for it."]}}